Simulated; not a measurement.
{"formula": "Li2PdH4", "space_group": "I4/mmm", "property": "band gap", "method": {"name": "HSE06, without phonons or spin–orbit coupling, but for the values that name the coupling", "program": "dft", "known_error": "In our tests on nine compounds of Pd, Pt or Ir without moments, none an oxide, fluoride or chloride, HSE06 missed the measured gap by 0.3 eV on average, either way."}, "notes": ["HSE06's band edges were sought on its k-mesh, at points where the ground state's bands lie at or near their edges, and where its own levels pointed to a narrower gap. So a place that symmetry doesn't fix is usually taken from those bands, and is only rough.", "Coordinates of k are in the reciprocal axes of the conventional cell."], "caution": "The crystal's structure or ground state is in some doubt; see the notes after the results.", "values": {"band_gap_eV": 2.38, "gap_type": "indirect", "valence_top_at": "near k = (0.18, 0.18, 0)", "conduction_bottom_at": "zone-boundary point k = (0.5, 0.5, 0.5)", "least_direct_gap_eV": 3.35, "least_direct_gap_at": "zone-boundary point k = (0.5, 0.5, 0.5)", "band_gap_with_spin_orbit_eV": 2.35}, "structure": {"cell": {"a": 4.829, "c": 5.637}, "sites": [["Li", "4d", 0, 0.5, 0.25], ["Pd", "2a", 0, 0, 0], ["H", "8h", 0.2392, 0.2392, 0]], "relaxed_in": "r²SCAN", "starting_structure": "a calculated one, made by putting other elements into a structure from the Materials Project or the Crystallography Open Database and relaxing it with the learned potential PET-OMat"}, "ground_state": {"method": "r²SCAN", "program": "dft", "energy_above_hull_meV_per_atom": 13, "band_gap_eV": 1.67, "magnetic_order": "none"}, "notes_on_the_results": {"notes": ["The gap with spin–orbit coupling is HSE06's, less the 0.03 eV that the coupling takes from the gap in r²SCAN on this structure.", "The remaining notes are on the crystal's structure and ground state.", "Learned potentials relaxed some other structures of this formula and put them higher, and DFT didn't calculate them, so one may still be lower."]}, "run_times": {"this_property": ["HSE06 single point with band energies (7 atoms, 5×5×5 k-mesh, bands at 3 k-points): 4 s on 16 vCPUs (AMD EPYC).", "r²SCAN+SOC single point with band energies (7 atoms, 5×5×5 k-mesh, with a search for the band edges over many further k-points): 5 s on 16 vCPUs (Intel Xeon).", "Together these used 2.4 vCPU-minutes.", "Of these, the runs added for a study of the band edges with spin–orbit coupling (methods run: r²SCAN+SOC) used 80 vCPU-seconds.", "A calculation may also rest on runs that weren't added for it."]}}